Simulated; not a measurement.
{"formula": "Sb2(HPO3)3", "space_group": "P-1", "property": "band gap under pressure", "method": {"name": "r²SCAN, from cells of slightly less and more volume with the shape and atoms relaxed, at 0 K", "program": "dft", "known_error": "In our tests of r²SCAN on nine mostly stiff crystals without moments, the gap's dE/d ln V was on average 1.0 eV from the measured one and its dE/dP 7 meV per GPa, though a soft crystal's error per GPa can be many times that."}, "notes": ["The slopes leave out spin–orbit coupling, which can change them.", "The remaining notes are on the crystal's structure and ground state.", "The gap in r²SCAN is typically 20 to 30% too narrow, by our tests."], "values": {"gap_slope_with_pressure_meV_per_GPa": -162, "gap_slope_with_log_volume_eV": 2.42, "least_direct_gap_slope_with_log_volume_eV": 1.58, "hydrostatic_bulk_modulus_GPa": 14.9}, "structure": {"cell": {"a": 7.391, "b": 8.386, "c": 9.212, "alpha": 66.65, "beta": 80.17, "gamma": 67.88}, "sites": [["Sb", "2i", 0.002, 0.4983, 0.2289], ["Sb", "2i", 0.319, 0.845, 0.9145], ["H", "2i", 0.1642, 0.0146, 0.2726], ["H", "2i", 0.4278, 0.1618, 0.5131], ["H", "2i", 0.494, 0.488, 0.3883], ["P", "2i", 0.2312, 0.2203, 0.5591], ["P", "2i", 0.2436, 0.1158, 0.1347], ["P", "2i", 0.4428, 0.5037, 0.7655], ["O", "2i", 0.1131, 0.2652, 0.4151], ["O", "2i", 0.1308, 0.3223, 0.0935], ["O", "2i", 0.1881, 0.0609, 0.6946], ["O", "2i", 0.1934, 0.393, 0.5945], ["O", "2i", 0.2186, 0.0664, -0.0015], ["O", "2i", 0.2163, 0.5902, 0.7634], ["O", "2i", 0.457, 0.061, 0.1762], ["O", "2i", 0.4775, 0.3772, 0.1935], ["O", "2i", 0.4901, 0.7, 0.1289]], "relaxed_in": "r²SCAN", "starting_structure": "a measured one from the Crystallography Open Database"}, "ground_state": {"method": "r²SCAN", "program": "dft", "energy_above_hull_meV_per_atom": 48, "band_gap_eV": 4.45, "band_gap_with_spin_orbit_eV": 4.41, "magnetic_order": "none"}, "notes_on_the_results": {"notes": ["With 2% less and more volume (steps of 0.02 in ln V), and the shape and atoms relaxed, the pressure changes by +0.34 and −0.26 GPa, which is a bulk modulus of 14.9 GPa. Each 1% of volume changes a by 0.55%, b by 0.24% and c by 0.16%, and the angles too.", "The r²SCAN gap changes by −54 meV when squeezed and by +43 meV when stretched, so dE/d ln V is 2.42 eV and dE/dP is −162.0 meV per GPa.", "The least direct gap changes by −33 meV when squeezed and by +30 meV when stretched, so its dE/d ln V is 1.58 eV and its dE/dP is −105.9 meV per GPa."]}, "run_times": {"this_property": ["r²SCAN relaxation in a fixed cell, 11 runs (34 atoms, 100 k-points): from 41 s (4 steps) to 2.0 min (9 steps) on 16 vCPUs (AMD EPYC), summing to 13 min.", "r²SCAN single point with band energies, 3 runs (34 atoms, bands at 56 k-points): from 15 s (18 k-points) to 18 s (24 k-points) on 16 vCPUs (AMD EPYC), summing to 50 s.", "Together these used 3.7 vCPU-hours."]}}